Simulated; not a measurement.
{"formula": "MnF3", "space_group": "P2_1/c", "property": "magnetic ground state among collinear orders", "method": {"name": "r²SCAN+U (U = 1.7 eV on Mn)", "program": "dft", "known_error": "On oxides and halides with a U in our tests, it told rightly whether a magnet has a net moment or is an antiferromagnet in 158 of 184, missed measured ordered moments by 0.3 μB on average, and gave an order to 10 of 11 that really have none. Its competing phases and elements may have used any of our builds. Put on one zero, their energies agreed within 0.13 meV per atom in nine of ten, but about one magnetic run in fifty ended in another state."}, "notes": ["The moments are spins alone, and a site's is that within a sphere whose radius is about 0.4 of its atom's shortest bond.", "A label such as F2 counts that element's sites, in the structure's order.", "In our tests on five chlorides and bromides, the gap in r²SCAN with a U was up to 1.5 eV too narrow. We have tested no fluoride, whose gap may be several eV too narrow."], "caution": "Some of these results are doubtful; see the notes after them.", "structure": {"cell": {"a": 4.702, "b": 4.771, "c": 9.853, "beta": 114.73}, "sites": [["Mn", "4e", 0.1751, 0.0031, 0.173], ["F", "4e", 0.0817, 0.1988, 0.3162], ["F", "4e", 0.215, 0.6697, 0.5153], ["F", "4e", 0.4378, 0.2127, 0.6735]], "relaxed_in": "r²SCAN+U (U = 1.7 eV on Mn)", "starting_structure": "a calculated one from the Materials Project"}, "values": {"magnetic_order": "ferromagnetic", "kind_of_order_is_decided_in_this_method": true, "net_moment_μB_per_formula_unit": 4.0, "magnetisation_T": 0.93, "site_moments_μB": {"Mn": 3.3, "F2": 0.05, "F3": 0.04}, "list_of_orders": [{"order": "parallel spins", "energy_meV_per_magnetic_atom": 0}, {"order": "spins opposed in all of the Mn–Mn pairs at 3.10 Å, none at 3.58 Å, none at 3.67 Å and none at 4.70 Å", "energy_meV_per_magnetic_atom": 3.6}, {"order": "spins opposed in none of the Mn–Mn pairs at 3.10 Å, all at 3.58 Å, none at 3.67 Å and all at 4.70 Å", "energy_meV_per_magnetic_atom": 4.1}, {"order": "spins opposed in none of the Mn–Mn pairs at 3.10 Å, 1/4 at 3.58 Å, 1/4 at 3.67 Å and half at 4.70 Å", "energy_meV_per_magnetic_atom": 6.9}]}, "measured": ["Measured on MnF3 (monoclinic, C2/c): ordered moment 4 μB (for Mn, 4.2 K)."], "ground_state": {"method": "r²SCAN+U", "program": "dft", "energy_above_hull_meV_per_atom": 52}, "notes_on_the_results": {"notes": ["By their coarse meshes of k-points, the list's energies can be several meV off.", "The crystal lies 52 meV per atom above another structure of this formula, a measured one (COD 2310706) in space group C2/c.", "This is the lowest state found from 15 collinear starts. The list's distances and energies, per Mn, are from rougher runs with fewer k-points, on the structure relaxed from parallel spins. With the two compared states relaxed and with the full k-points, the best other state lies 3.4 meV per Mn higher. The gap depends on the magnetic order: on the k-points of the final runs in r²SCAN+U, an order with opposed spins at +3.4 meV per Mn has a gap about 0.3 eV wider than the given order's. The list leaves out further states, from +7.5 up.", "The electrons with a U may settle in several states, and this is the lowest that a search found in this cell."]}}